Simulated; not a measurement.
{"formula": "Na2EuSiO4", "space_group": "I-42m", "property": "effective masses", "method": {"name": "r²SCAN without spin–orbit coupling or phonons, as the bare bands' conductivity masses, averaged over each edge's carriers at 300 K", "program": "The DFT code and BoltzTraP2 26.3.1", "known_error": "We have no test on magnets or on bands as narrow as its holes', whose masses depend strongly on the functional, and whose real carriers often hop as small polarons."}, "notes": ["A carrier's mass is the harmonic mean over directions.", "The distance to the next band is the least at one k-point, among the states within 0.1 eV of the edge.", "A density-of-states mass is that of one band with both spins which would hold as many carriers.", "Spin–orbit coupling on its heavy atoms can change the masses markedly.", "The moments are held in their order, which a real crystal may have lost at 300 K. Another order, even of nearly the same energy, can halve or double a heavy mass.", "Values are capped at 50 mₑ. A heavier mass is only rough, and the interpolation's noise can make it far too light.", "r²SCAN puts europium's filled 4f states too high, so the holes here may be theirs where a real crystal's aren't.", "Coordinates of k are in the reciprocal axes of the conventional cell.", "The remaining notes are on the crystal's structure and ground state.", "r²SCAN can make the volume of a compound of divalent Eu 5% too small.", "r²SCAN puts europium's filled 4f states too high, so the real gap may be much wider than r²SCAN's.", "r²SCAN can choose the wrong magnetic order, or give one to a crystal that really has none."], "caution": "Some of these results are doubtful; see the notes after them.", "structure": {"cell": {"a": 5.656, "c": 6.497}, "sites": [["Na", "4d", 0, 0.5, 0.25], ["Eu", "2a", 0, 0, 0], ["Si", "2b", 0, 0, 0.5], ["O", "8i", 0.1695, 0.1695, 0.3565]], "relaxed_in": "r²SCAN", "starting_structure": "a calculated one from the Open Quantum Materials Database"}, "values": {"electron_mass_mₑ": 0.44, "electron_masses_by_direction_mₑ": {"in the ab plane": 0.42, "along c": 0.47}, "electron_density_of_states_mass_mₑ": 0.27, "effective_density_of_conduction_states_at_300_K_per_cm3": 3.5e+18, "conduction_bottom_at": "Γ", "distance_to_the_next_conduction_band_of_its_spin_eV": 0.85, "distance_to_the_conduction_bottom_of_the_other_spin_eV": 0.32, "hole_mass_mₑ": "over 50", "hole_masses_by_direction_mₑ": {"in the ab plane": "over 50", "along c": "over 50"}, "hole_density_of_states_mass_mₑ": 38, "effective_density_of_valence_states_at_300_K_per_cm3": 5.9e+21, "valence_top_at": "zone-boundary point k = (0, 0, 1)", "distance_to_the_next_valence_band_of_its_spin_eV": 0.0, "distance_to_the_valence_top_of_the_other_spin_eV": "over 3"}, "ground_state": {"method": "r²SCAN", "program": "dft", "energy_above_hull_meV_per_atom": 63, "magnetic_order": "ferromagnetic"}, "notes_on_the_results": {"notes": ["Holes, whose edge lies at the zone-boundary point k = (0, 0, 1): 120 mₑ in the ab plane and 84 along c, with a harmonic mean of 100. Their density-of-states mass, that of one band with both spins which would hold as many carriers as all their valleys do, is 38.0 mₑ. Two bands of one spin meet at the edge, to within 5 meV. The other spin's edge lies about 3.76 eV lower.", "The gap of these bands, 0.68 eV, is well under HSE06's, 2.85, so their edges may be other states than the real ones, or have other shapes."]}, "run_times": {"this_property": ["r²SCAN single point with band energies, 4 runs (8 atoms, 8×8×8 k-mesh, spin-polarised): from 40 s to 42 s (both of those: bands at 59 k-points) on 4 vCPUs (Intel Xeon), summing to 2.7 min.", "r²SCAN single point with band energies, 2 runs (8 atoms, 8×8×8 k-mesh, bands at 320 k-points, spin-polarised): 17 to 20 s each on 16 vCPUs.", "BoltzTraP2, band interpolation and Boltzmann transport (8 atoms, 9 bands, 148 irreducible k-points): 15 s on 4 vCPUs (AMD EPYC).", "Together these used 22 vCPU-minutes."]}}